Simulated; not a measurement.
{"material": "amorphous Si₅₈B₃₂P₁₀ oxide", "nominal_atomic_percent": {"B": 11.07, "O": 65.4, "P": 3.46, "Si": 20.07}, "how_its_cells_were_made": "The learned potential PET-MAD-S 1.6 cooled 6 melts of about 99 atoms (starting temperature 3900 to 4500 K) at 110 to 120 K/ps, with its pressure corrected to DFT's, to 45% of their starting temperature, and then to 300 K in a few ps. VASP, in r²SCAN+rVV10 without spin, then relaxed each glass's atoms and volume at 0 K. Springs kept the hot anions from pairing. So fast a quench leaves more disorder than a real glass has, and the composition may really crystallise or unmix.", "caution": "Some of these results are doubtful; see the notes after them.", "cell": "Number 6 of 6. One cell's values scatter about the glass's.", "atoms_in_the_cell": {"B": 11, "O": 64, "P": 3, "Si": 20}, "structure": {"method": "A learned potential's quench, last relaxed in r²SCAN+rVV10 by our DFT code.", "cubic_cell_side_angstrom": 11.01, "positions_angstrom": {"B": [[10.3, 1.51, 2.96], [0.11, 0.26, 9.67], [2.1, 0.65, 6.51], [9.4, 10.86, 7.72], [6.34, 1.56, 2.22], [7.69, 9.49, 10.59], [1.86, 2.39, 2.21], [4.3, 6.71, 6.74], [4.54, 9.04, 10.97], [1.53, 9.84, 8.04], [5.52, 10.3, 9.35]], "O": [[4.83, 7.02, 2.82], [10.79, 10.46, 11.01], [6.19, 0.14, 5.64], [9.63, 8.37, 4.14], [8.78, 4.54, 6.85], [5.63, 2.4, 9.46], [6.04, 6.51, 10.36], [5.1, 3.88, 0.68], [1.45, 8.47, 8.15], [9.61, 9.42, 1.92], [7.37, 6.45, 5.84], [6.69, 8.8, 6.66], [3.38, 3.6, 5.35], [5.25, 9.02, 1.14], [5.96, 1.48, 0.91], [7.84, 10.33, 3.73], [0.7, 7.53, 5.78], [9.79, 2.79, 3.23], [2.43, 7.87, 2.36], [5.71, 0.78, 3.13], [3.0, 3.62, 7.94], [5.43, 10.74, 8.07], [7.58, 2.49, 7.9], [1.25, 4.13, 9.74], [8.04, 10.81, 7.56], [7.59, 3.33, 10.85], [9.87, 0.19, 8.92], [2.02, 10.34, 6.85], [3.29, 5.56, 1.59], [8.6, 5.73, 10.5], [4.8, 4.3, 3.35], [7.26, 2.46, 2.63], [9.55, 2.12, 6.16], [5.32, 2.78, 7.01], [3.21, 7.44, 6.36], [2.97, 2.97, 1.93], [2.93, 5.93, 3.99], [6.29, 4.63, 8.46], [10.18, 10.67, 6.58], [3.29, 1.29, 6.67], [3.51, 5.5, 9.68], [4.78, 5.73, 5.87], [9.66, 0.91, 1.77], [5.4, 9.34, 3.8], [6.71, 9.71, 9.71], [7.33, 8.08, 2.59], [8.5, 4.67, 1.9], [8.11, 8.23, 10.8], [7.71, 7.14, 8.46], [9.8, 5.96, 4.95], [7.85, 4.25, 4.39], [0.45, 1.59, 10.14], [8.25, 10.6, 0.24], [9.29, 7.97, 6.67], [4.85, 6.93, 7.98], [1.07, 1.36, 5.96], [1.66, 5.9, 7.76], [10.1, 3.17, 8.54], [0.83, 1.77, 2.47], [10.16, 3.68, 0.11], [1.21, 10.66, 9.05], [3.99, 7.94, 10.39], [4.49, 10.22, 10.24], [10.39, 0.65, 4.07]], "P": [[3.27, 6.73, 2.67], [9.65, 10.62, 0.96], [6.22, 3.19, 8.21]], "Si": [[6.09, 2.79, 10.98], [8.38, 3.53, 3.05], [9.04, 3.06, 7.37], [0.0, 3.09, 9.87], [10.54, 0.93, 5.65], [8.73, 4.37, 0.33], [7.73, 7.59, 6.94], [10.16, 7.49, 5.38], [4.03, 4.91, 4.69], [7.59, 6.87, 10.02], [4.11, 4.19, 1.88], [8.58, 9.01, 3.14], [3.7, 2.83, 6.75], [5.71, 8.37, 2.55], [1.73, 7.36, 7.02], [6.28, 10.67, 4.12], [8.43, 5.28, 5.47], [6.61, 10.38, 7.0], [2.33, 4.82, 8.78], [4.62, 6.67, 9.57]]}}, "density": {"method": "The volume that VASP's r²SCAN+rVV10 gave after the learned potential's quench.", "known_error": "It was 4% from the measured density (root mean square) in 45 oxide glasses and dense films.", "g_per_cm3": 2.24}, "thermal_conductivity": {"method": "Calculated by the harmonic theory of Allen and Feldman, in r²SCAN+rVV10 without spin, by our plane-wave PAW DFT code. That relaxed the cell's atoms again at its volume, to 0.003 eV/Å, and found its force constants by perturbation theory, at 500 eV and Γ. They were interpolated to 4×4×4 wavevectors, with the long-ranged forces of the Born charges. A mode's diffusivity sums its couplings to the others by the heat flux, and we gave that sum's delta function a Gaussian's standard deviation of 1.7 meV, which is four spacings of the lower half of the modes. The modes have Bose–Einstein statistics, and the structure is frozen at every temperature. Anharmonicity, the long free paths of sound waves, any electrons' heat and a film's interfaces are left out.", "known_error": "It usually reads low, and it failed its check on films. For about 55 bulk oxide glasses at room temperature, it gave a median 0.8 of the measured value, and 0.65 to 1.1 for eight in ten. About a quarter of those were measured as diffusivities, which we multiplied by our own heat capacities. For 19 oxide and nitride films the median was 0.8 too, but that range was 0.5 to 1.6, and it predicted the changes between one laboratory's films no better than assuming none. In–Zn and In–Ga–Zn oxides read 0.45 to 0.75, and no oxide of Hf or Zr could be checked. Other temperatures are nearly unchecked, and the cold values can be much lower still, as Si₃N₄'s was at 100 K.", "at_300_k_w_per_m_k": 0.774, "along_x_y_and_z_at_300_k_w_per_m_k": [0.655, 0.721, 0.946], "by_temperature_w_per_m_k": {"100 K": 0.391, "150 K": 0.535, "200 K": 0.638, "250 K": 0.715, "300 K": 0.774, "400 K": 0.858, "500 K": 0.913, "600 K": 0.949}}, "dielectric_response": {"method": "Perturbation theory in r²SCAN+rVV10 by our DFT code, on a shifted 2×2×2 mesh, with the ions' part from the harmonic modes at Γ. One soft mode can dominate that part in a cell.", "known_error": "These weren't themselves checked against measurements. In 356 oxide cells both constants were a median 2% above those of a method in VASP, whose static constant erred by about 25% against measured oxides. That one was 1.6 to 1.8 times too high for five of nine films with much La or Zr, and only 0.4 to 0.6 of the four highest measured constants, those of Nb₂O₅, SrTa₂O₆, LaLuO₃ and a bismuth borate.", "electronic_dielectric_constant": 2.2, "static_dielectric_constant": 3.97, "mean_born_charges_e": {"B": 2.29, "O": -1.56, "P": 3.36, "Si": 3.24}}, "notes_on_the_results": {"caution": ["In this cell, as last relaxed in r²SCAN+rVV10 by our DFT code, boron has only two neighbours within 2 Å at 1 of 11 sites. The learned potential's fast quench often leaves such atoms, which a real glass needn't have. In r²SCAN+rVV10, cells with them typically have a harmonic mode at 1,800 to 2,100 cm⁻¹, which cells without them lack."]}, "run_times": ["r²SCAN+rVV10 relaxation, perturbation theory with a field and Allen–Feldman sums in our DFT code (98 atoms): 356 s on 16 vCPUs (AMD EPYC)."]}